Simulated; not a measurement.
{"formula": "Ta2CoAu", "space_group": "P4mm", "property": "Bader charges", "method": {"name": "r²SCAN, with Bader's analysis of the density", "program": "our DFT code", "known_error": "In our tests on over 100 crystals, our DFT code's and VASP's mean charges of an element differed by 0.01 e in the median, and by about 0.3 e at most, in perchlorates, where our DFT code's match a calculation with all the electrons."}, "notes": ["Sites are numbered by element in the order of the structure's list, and are given only where an element's atoms differ by 0.05 e or more.", "A Bader charge is not an oxidation state: in a salt it's usually smaller, and in an alloy it also counts how the atoms share the space.", "Our own script averages the atoms' charges, and gives any maximum of the density on a bond between two like atoms of a non-metal or metalloid to those atoms.", "Electrons between the atoms, as in an electride, count as an atom's unless the density has a maximum there.", "The values leave out spin–orbit coupling.", "The remaining notes are on the crystal's structure and ground state.", "r²SCAN puts the magnetic metals Cr, Fe and Co too low in energy beside many of their compounds, so one that has been made can seem unstable, most of all where that element is among its competing phases.", "r²SCAN can give a metal moments that are too large, or that the real one lacks, and can choose the wrong order."], "values": {"mean_charges_e": {"Ta": 0.78, "Co": -0.47, "Au": -1.09}, "charges_of_unlike_sites_e": {"Ta1": 0.72, "Ta2": 0.83}, "mean_basin_volumes_Å3": {"Ta": 15.4, "Co": 13.2, "Au": 19.7}}, "structure": {"cell": {"a": 3.22, "c": 6.137}, "sites": [["Ta", "1a", 0, 0, 0], ["Ta", "1b", 0.5, 0.5, 0.2916], ["Co", "1a", 0, 0, 0.492], ["Au", "1b", 0.5, 0.5, 0.7444]], "relaxed_in": "r²SCAN", "starting_structure": "a calculated one from the Alexandria database"}, "ground_state": {"method": "r²SCAN", "program": "our DFT code", "energy_above_hull_meV_per_atom": 106, "magnetic_order": "antiferromagnetic"}, "run_times": {"this_property": ["Our DFT code, r²SCAN single point with Bader charges (8 atoms, 1,734 k-points, spin-polarised): 43 s on 16 vCPUs (AMD EPYC)."]}}